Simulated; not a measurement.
{"formula": "Ag3AsS4", "space_group": "P-43n", "property": "piezoelectric response", "method": {"name": "r²SCAN, from the Berry phases and stresses of strained cells, the Born charges and the vibrations at Γ, at 0 K", "program": "dft", "known_error": "In our tests of r²SCAN on three crystals like wurtzite, d₃₃ was 2 to 20% from the measured one, and a soft crystal's coefficients, or those whose electrons' and atoms' parts largely cancel, can be much further off."}, "notes": ["The remaining notes are on the crystal's structure and ground state.", "r²SCAN puts Cu's and Ag's filled d levels too high, so such a compound's gap is typically 0.6 to 1.1 eV too narrow, and can close."], "values": {"largest_longitudinal_e_C_per_m2": null, "largest_longitudinal_d_pC_per_N": null, "largest_shear_d_pC_per_N": null, "size_of_hydrostatic_d_pC_per_N": null, "largest_longitudinal_g_mV_m_per_N": null, "largest_thickness_coupling_k2_percent": null, "largest_shear_thickness_coupling_k2_percent": null, "largest_clamped_film_e31f_C_per_m2": null, "largest_harvesting_figure_GPa": null, "e_C_per_m2": null, "d_pC_per_N": null}, "structure": {"cell": {"a": 7.022}, "sites": [["Ag", "6c", 0.25, 0.5, 0], ["As", "2a", 0, 0, 0], ["S", "8e", 0.18, 0.18, 0.18]], "relaxed_in": "r²SCAN", "starting_structure": "a calculated one from the Open Quantum Materials Database"}, "ground_state": {"method": "r²SCAN", "program": "dft", "energy_above_hull_meV_per_atom": 34, "magnetic_order": "none"}, "notes_on_the_results": {"notes": ["No reliable coefficients were found. The lowest vibration at Γ has a frequency of 15i cm⁻¹, which is within its error of zero, so the calculation can't tell whether the crystal would distort. That vibration's kinetic energy is 100% Ag.", "The remaining notes are on the crystal's structure and ground state.", "The crystal lies 34 meV per atom above another structure of this formula, a measured one (COD 1509825) in space group Pmn2_1."]}, "run_times": {"this_property": ["r²SCAN DFPT Γ-point phonons, permittivity and Born charges with their ground state (16 atoms, 108 k-points, further k-points of its own for the field's response): 76 s on 16 vCPUs (Intel Xeon)."]}}